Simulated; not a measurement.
{"formula": "MgHg2Te3", "space_group": "Cc", "property": "lattice thermal conductivity", "of": {"temperature_K": 600}, "method": {"name": "the phonons' Boltzmann equation with three-phonon, four-phonon and isotope scattering, and wave-like tunnelling between branches, on forces from r²SCAN+rVV10", "program": "The DFT code, phono3py 4.13 and FourPhonon 1.3, with our own scripts for the force constants", "known_error": "In our tests near 300 K, some in PBEsol, crystals that were too anharmonic for this method or had imaginary modes came out at 0.3 to 4 times the measured value."}, "notes": ["Mg and Hg are ordered here on sites with like surroundings, over which a real sample may mix them at random. The conductivity is the ordered model's. Scattering by disorder is left out, so the disordered alloy's may be several times lower, above all where it mixes unlike masses.", "An element's sites are numbered in the order in which the structure lists them.", "Wavevectors q are in the reciprocal axes of the conventional cell. After ≡ comes the shortest equivalent one.", "The values leave out spin–orbit coupling.", "The remaining notes are on the crystal's structure and ground state.", "The ground state's two gaps alone don't show whether spin–orbit coupling has inverted the bands.", "Without spin–orbit coupling, a narrow gap in r²SCAN+rVV10 of a compound of Sb, Te, Hg or Tl can be too wide as well as too narrow.", "With spin–orbit coupling a gap in r²SCAN+rVV10 is usually too narrow, unless the bands are inverted, so it needn't be nearer the real one than the gap without."], "caution": "Some of these results are doubtful; see the notes after them.", "values": {"conductivity_W_per_m_K": null}, "structure": {"cell": {"a": 7.952, "b": 13.764, "c": 7.976, "beta": 109.63}, "sites": [["Mg", "4a", 0, 0.0832, 0], ["Hg", "4a", 0.0017, 0.4171, 1.0021], ["Hg", "4a", 0.0029, 0.2491, 0.504], ["Te", "4a", 0.3723, 0.0841, 0.1258], ["Te", "4a", 0.3799, 0.252, 0.6274], ["Te", "4a", 0.3798, 0.4196, 0.1303]], "relaxed_in": "r²SCAN+rVV10", "starting_structure": "a calculated one from the Open Quantum Materials Database"}, "ground_state": {"method": "r²SCAN+rVV10", "program": "dft", "energy_above_hull_meV_per_atom": 13, "magnetic_order": "none"}, "notes_on_the_results": {"notes": ["The conductivity isn't settled, since in displacements as large as thermal motion's at 600 K the cubic forces are 37.7% of the harmonic ones, and we trust force constants of the lattice at rest only up to 30%. The fitted force constants give no imaginary phonon.", "Its phonons' widths are on average 20.3% of their frequencies, counting none as over 100%, where we trust this perturbation theory only up to 8%. Without four-phonon scattering, whose calculated rates are unsure once they are so high, the mean width would be 9.8%. The solution itself came to 0.27 W/(m K), as a mean over directions. That and the figures below may be far off, and count as no values. In our tests, crystals that were too anharmonic mostly came out at 0.4 to 0.9 times their measured conductivities, but CuI at 4 times. The force constants were fitted to the forces in 142 randomly displaced supercells, with Born charges found by perturbation theory with r²SCAN.", "By direction, the solution came to 0.27 W/(m K) along a, 0.25 along b and 0.29 along c.", "The heat capacity is 1.20 MJ/(m³ K). In displacements as large as classical thermal motion's, the cubic forces are 38% of the harmonic ones. The strongest bonds set that figure, which says little of a loosely held atom. Over all the modes, most of which carry little heat, the phonons' widths are on average 20.3% of their frequencies, and would be 9.8% without four-phonon scattering. Four-phonon collisions make 47% of the scattering of those that carry the heat.", "Half of the heat is carried by phonons below 13 cm⁻¹, and nine tenths below 66, in a spectrum that reaches 262 and whose widest gap runs from 139 to 241. Half is carried by free paths of over 9.6 nm, in modes that hold 0.30% of the heat capacity. Half is carried by phonons that are faster than 1.2 km/s, and half by those that live longer than 7.2 ps. These medians follow whichever modes still carry the heat, so more scattering can raise them.", "By frequency, in steps of 10 cm⁻¹ from zero, the shares of the heat are 36, 28, 5, 5, 5, 6, 9 and 3%, with 3% above 80. By branch, counted from the lowest at each wavevector, the first 6 carry 32, 27, 5, 1, 1 and 1%, and the other 30 together 33%.", "These are the 8 modes with the largest shares of the heat on this mesh of 810 wavevectors, each with its number of equivalent wavevectors, its frequency, speed and lifetime, and their joint share: branch 1 at q = (1/9, 1/5, 0), ×4, 8 cm⁻¹, 1.5 km/s, 32 ps, 4.1%; branch 1 at q = (0, 1/5, 1/9), ×4, 8 cm⁻¹, 1.4 km/s, 33 ps, 4.0%; branch 2 at q = (0, 0, 1/9), ×2, 6 cm⁻¹, 1.2 km/s, 70 ps, 3.7%; branch 2 at q = (0, 1/5, 0), ×2, 9 cm⁻¹, 1.7 km/s, 31 ps, 3.4%; branch 2 at q = (0, 1/5, 1/9), ×4, 11 cm⁻¹, 1.6 km/s, 19 ps, 3.0%; branch 1 at q = (1/9, 0, 0), ×2, 6 cm⁻¹, 1.1 km/s, 66 ps, 3.0%; branch 1 at q = (0, 0, 1/9), ×2, 6 cm⁻¹, 1.1 km/s, 64 ps, 2.9%; branch 2 at q = (1/9, 0, 0), ×2, 6 cm⁻¹, 1.2 km/s, 58 ps, 2.8%. The modes nearest Γ also stand for the longer waves that the mesh misses, so their shares, and those of the lowest frequencies, depend on the mesh. The four-phonon rates are sampled at random, so the lifetime and share of a mode that is scattered mostly that way can be far off.", "It would be 70% higher without four-phonon scattering, the same with one isotope of each element, and the same by relaxation times, which treat every collision as resisting the flow. Tunnelling between modes gives 53% of it, or 0.14 W/(m K), which is left out of the shares of the heat above. Our own correction for the longest sound waves, which phono3py's mesh samples poorly, gives 8% of the conductivity. In grains of 100 nm, whose walls scatter every phonon, it is 0.25 W/(m K), or 93% as much. That includes 0.14 W/(m K) of tunnelling, which was calculated again with the walls' scattering added to the modes' widths. Of the heat in those grains, tunnelling aside, half is carried below 16 cm⁻¹ and nine tenths below 68, and the lowest three branches carry 55%. With tunnelling, the conductivity within such a grain is 0.24 W/(m K) along a, 0.23 along b and 0.26 along c. Tunnelling isn't calculated again for the mean values without four-phonon scattering and with one isotope of each element, but is held at 0.14 W/(m K).", "By the fitted force constants, the lowest optical mode at Γ is 17 cm⁻¹, with 72% of its kinetic energy on Hg (37% on Hg1 and 35% on Hg2) and 28% on Te (14% on Te3); and the lowest mode of the waves that double the cell, at the zone-boundary point q = (1, 0, 0) ≡ (0, 1, 0), is 15 cm⁻¹, with 75% of its kinetic energy on Hg (65% on Hg2) and 25% on Te (21% on Te2). Under 40 cm⁻¹ the fit can be off by tens of cm⁻¹, and can hide a weak instability. A mode can be low because its atoms are heavy, so these shares needn't show which atom is held most loosely.", "At 600 K its phonons are strongly damped. Heat then also shifts their frequencies, which is left out, and can change the value by a third or more. This cell is nearly made up of copies of a smaller one, whose branches it folds together, so tunnelling's share isn't settled. In our test, on structures that a learned potential relaxed and with its forces, practically pure MgO, Si and AlN in cells of 16 to 64 atoms got 11 to 25% less conductivity than in their own cells, and up to 22% of it counted as tunnelling, against under 1%.", "A separate calculation of its harmonic spectrum, by frozen waves, found no imaginary mode at its own wavevectors."]}, "run_times": {"this_property": ["Drawing of randomly displaced supercells: 2 s on 4 vCPUs (AMD EPYC).", "r²SCAN+rVV10 single point, 89 runs: from 11 s (36 atoms, 4 k-points) to 2.3 min (60 atoms, 4 k-points) on 4 vCPUs, summing to 73 min.", "r²SCAN+rVV10 single point, 51 runs: from 6 s (36 atoms, 4 k-points) to 60 s (60 atoms, 12 k-points) on 16 vCPUs, summing to 14 min.", "r²SCAN+rVV10 single point, 6 runs (48 atoms, 2×2×2 k-mesh): 3 s each on one H100 GPU, summing to 19 s.", "r²SCAN DFPT permittivity and Born charges with their ground state (12 atoms, 96 k-points, further k-points of its own for the field's response): 11 min on 4 vCPUs (Intel Xeon 6975P-C).", "phono3py and FourPhonon, phonon Boltzmann transport with three-phonon scattering and randomly sampled four-phonon processes, after a fit of force constants to given forces (12 atoms, 810 three-phonon q-points): 7.2 min on 16 vCPUs (AMD EPYC).", "Together these used 11 vCPU-hours and 19 s of an H100."]}}